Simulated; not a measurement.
{"formula": "Co2Te", "space_group": "Cmcm", "property": "one free layer's structure and bands, and the energy to peel it off the crystal", "method": {"name": "r²SCAN+rVV10", "program": "dft", "known_error": "Layers with moments or a Hubbard U are all but untested against measurement, and in our tests of r²SCAN+rVV10 on others its exfoliation energies lay within the wide scatter of measurements for three crystals and 35% under the one measurement for a fourth, and of gapless layers only graphene has been compared, whose work function it put 0.3 eV too low."}, "notes": ["The layer's values leave out spin–orbit coupling.", "The free layer keeps the order of spins that it has within the crystal, and no other was tried.", "r²SCAN can give a metal moments that the real one lacks, so the layer's may be false, and so may the bands that it has with them.", "The shortest contact between the crystal's layers is Te–Te.", "The layer was relaxed with about 14 Å of vacuum between its images, keeping its symmetry, and wasn't tested for distortions or unstable vibrations. Its cell is converged to about 0.3% by its stress, with any steps made between relaxations in fixed cells.", "The space group and the ground state are the bulk crystal's, as are the sizes of the errors in the later notes, though their warnings about the method hold for the layer too.", "The remaining notes are on the crystal's structure and ground state.", "r²SCAN+rVV10 can give a metal moments that are too large, or that the real one lacks, and can choose the wrong order.", "r²SCAN puts the magnetic metals Cr, Fe and Co too low in energy beside many of their compounds, so this crystal's energy above the hull may be too high."], "caution": "The crystal's structure or ground state is in some doubt; see the notes after the results.", "values": {"exfoliation_energy_meV_per_Å2": 27.5, "exfoliation_energy_meV_per_atom": 61, "layer_band_gap_eV": 0.0, "layer_states_at_fermi_level_per_eV_per_atom": 0.65, "layer_work_function_eV": 4.58, "layer_magnetic_order": "ferromagnetic", "layer_net_moment_μB_per_formula_unit": 3.14, "layer_thickness_between_outermost_nuclei_Å": 5.19, "layer_strain_when_freed_percent": {"least": -1.3, "greatest": -1.0}, "layer_spacing_in_the_crystal_Å": 8.03, "shortest_contact_between_layers_Å": 3.91}, "structure": {"free_layer": {"layer_group_in_its_standard_setting": "pmma", "cell": {"a": 3.62, "b": 3.619, "gamma": 90.0}, "columns": ["element", "x", "y", "height_Å", "moment_within_its_sphere_μB"], "atoms": [["Co", 0.0, 0.25, -0.782, 1.54], ["Co", 0.5, 0.75, -0.743, 1.89], ["Co", 0.5, 0.25, 0.743, 1.89], ["Co", 0.0, 0.75, 0.782, 1.54], ["Te", 0.0, 0.75, -2.594, -0.05], ["Te", 0.0, 0.25, 2.594, -0.05]], "relaxed_in": "r²SCAN+rVV10"}, "bulk_crystal": {"cell": {"a": 3.657, "b": 16.057, "c": 3.665}, "sites": [["Co", "4c", 0, 0.045, 0.25], ["Co", "4c", 0, 0.4522, 0.25], ["Te", "4c", 0, 0.6586, 0.25]], "relaxed_in": "r²SCAN+rVV10", "starting_structure": "a calculated one from the Alexandria database"}}, "ground_state": {"method": "r²SCAN+rVV10", "program": "dft", "energy_above_hull_meV_per_atom": 133, "magnetic_order": "ferromagnetic", "kind_of_order_is_decided_in_this_method": false}, "notes_on_the_results": {"notes": ["The remaining notes are on the crystal's structure and ground state.", "The magnetic order is undecided, since the lowest states are too close to rank with confidence."]}, "run_times": {"this_property": ["r²SCAN+rVV10 single point, 5 runs (6 atoms, spin-polarised): from 11 s (225 k-points, cell with vacuum) to 63 s (2,025 k-points) on 16 vCPUs, summing to 3.1 min.", "r²SCAN+rVV10 relaxation in a fixed cell, 6 runs (6 atoms, 225 k-points, spin-polarised, cell with vacuum): from 14 s to 19 s (both of those: 5 steps) on 16 vCPUs (AMD EPYC), summing to 1.7 min.", "r²SCAN+rVV10 single point with band energies (6 atoms, 225 k-points, bands at 206 k-points, spin-polarised, cell with vacuum): 18 s on 16 vCPUs (AMD EPYC).", "Together these used 82 vCPU-minutes."]}}